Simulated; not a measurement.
{"formula": "Cs2MgSn3Se8", "space_group": "P2_12_12_1", "property": "Bader charges", "method": {"name": "r²SCAN+rVV10, with Bader's analysis of the density", "program": "our DFT code", "known_error": "In our tests on over 100 crystals, our DFT code's and VASP's mean charges of an element differed by 0.01 e in the median, and by about 0.3 e at most, in perchlorates, where our DFT code's match a calculation with all the electrons."}, "notes": ["Sites are numbered by element in the order of the structure's list, and are given only where an element's atoms differ by 0.05 e or more.", "A Bader charge is not an oxidation state: in a salt it's usually smaller, and in an alloy it also counts how the atoms share the space.", "Our own script averages the atoms' charges, and gives any maximum of the density on a bond between two like atoms of a non-metal or metalloid to those atoms.", "The values leave out spin–orbit coupling.", "The remaining notes are on the crystal's structure and ground state.", "The gap in r²SCAN+rVV10 is typically 20 to 30% too narrow, by our tests."], "structure": {"cell": {"a": 7.93, "b": 12.675, "c": 18.502}, "sites": [["Cs", "4a", 0.2426, 0.1835, 0.1545], ["Cs", "4a", 0.2483, 0.8753, 0.0524], ["Mg", "4a", 0.0171, 0.998, 0.3459], ["Sn", "4a", 0.0043, 0.4822, 0.6525], ["Sn", "4a", 0.232, 0.4289, 0.9848], ["Sn", "4a", 0.2392, 0.4443, 0.3209], ["Se", "4a", 0.0104, 0.1166, 0.9529], ["Se", "4a", 0.0144, 0.1114, 0.739], ["Se", "4a", 0.0268, 0.8791, 0.2329], ["Se", "4a", 0.035, 0.8737, 0.4564], ["Se", "4a", 0.2338, 0.6254, 0.1571], ["Se", "4a", 0.2379, 0.6258, 0.9519], ["Se", "4a", 0.2466, 0.8637, 0.85], ["Se", "4a", 0.2483, 0.6416, 0.3548]], "relaxed_in": "r²SCAN+rVV10", "starting_structure": "a measured one from the Crystallography Open Database"}, "values": {"mean_charges_e": {"Cs": 0.83, "Mg": 1.64, "Sn": 1.26, "Se": -0.88}, "charges_of_unlike_sites_e": {"Se1": -0.75, "Se2": -0.75, "Se3": -1.0, "Se4": -1.02, "Se5": -1.0, "Se6": -0.79, "Se7": -1.03, "Se8": -0.72}, "mean_basin_volumes_Å3": {"Cs": 40.8, "Mg": 6.8, "Sn": 20.6, "Se": 39.3}}, "ground_state": {"method": "r²SCAN+rVV10", "program": "our DFT code", "energy_above_hull_meV_per_atom": 0, "magnetic_order": "none"}, "run_times": {"this_property": ["Our DFT code, r²SCAN+rVV10 single point with Bader charges (56 atoms, 24 k-points): 2.4 min on 16 vCPUs (Intel Xeon)."]}}